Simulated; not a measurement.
{"formula": "Ag3HBr4", "space_group": "P2_1", "property": "relaxed structure and formation energy", "method": {"name": "r²SCAN+rVV10", "program": "dft"}, "notes": ["The hull is built from a list of measured and predicted phases of these elements, in the same method. Most of those were relaxed by a learned potential and then loosely by DFT, which in a few left the potential's cell as it was.", "In our tests the cohesive energies of 22 transition metals missed by 0.4 eV per atom on average, and a compound carries its elements' errors in proportion.", "A label such as Ag1 counts that element's sites, in the structure's order.", "The formation energy is relative to fcc Ag, H₂ molecules and solid Br₂.", "Our list of phases has no other structure of this formula, so none was compared.", "r²SCAN+rVV10 puts Cu's and Ag's filled d levels too high, so such a compound's gap is typically 1 to 2 eV too narrow, and can close."], "caution": "Some of these results are doubtful; see the notes after them.", "values": {"formation_energy_eV_per_atom": -0.335, "energy_above_hull_meV_per_atom": 58, "cohesive_energy_eV_per_atom": 2.56, "band_gap_eV": 1.53, "gap_is_direct": false, "least_direct_gap_eV": 1.73, "density_g_per_cm3": 5.52, "volume_Å3_per_atom": 24.22, "magnetic_order": "none", "dimensions_of_bonding": 3, "is_polar": true, "nearest_neighbours_Å": {"H–Br": 1.49, "Ag–Br": 2.6}, "neighbours": {"Ag1": "5 Br at 2.67 to 3.13 Å and 1 Ag at 2.97 Å", "Ag2": "5 Br at 2.71 to 3.00 Å and 2 Ag at 2.97 and 2.99 Å", "Ag3": "6 Br (4 at 2.60 to 2.96 and 2 at 3.48 Å) and 1 Ag at 2.99 Å [distorted AgBr₆ trigonal prism]", "H": "1 Br at 1.49 Å, facing 1 Br at 2.14 Å (Br–H···Br 177°)", "Br1": "4 Ag at 2.60 to 2.85 Å", "Br2": "6 Ag (5 at 2.73 to 2.96 and 1 at 3.48 Å)", "Br3": "1 H at 1.49 Å and 2 Ag at 2.71 and 3.48 Å (Ag–Br–Ag 160°)", "Br4": "1 H at 2.14 Å (bonded to another atom) and 4 Ag at 2.67 to 3.13 Å"}, "lowest_mixture_of_other_formulas": [{"formula": "AgBr", "space_group": "Fm-3m", "share_of_atoms": 0.75, "formation_energy_eV_per_atom": -0.436, "structure_is_from": "the Materials Project"}, {"formula": "HBr", "space_group": "Cmc2_1", "share_of_atoms": 0.25, "formation_energy_eV_per_atom": -0.264, "structure_is_from": "the Materials Project"}], "energy_above_that_mixture_meV_per_atom": 58}, "structure": {"cell": {"a": 7.026, "b": 7.239, "c": 7.633, "beta": 93.42}, "sites": [["Ag", "2a", 0.1967, 0.0396, 0.4633], ["Ag", "2a", 0.2083, 0.5584, 0.446], ["Ag", "2a", 0.1604, 0.5, 1.0577], ["H", "2a", 0.4359, 0.259, 0.865], ["Br", "2a", 0.0639, 0.8161, 0.1882], ["Br", "2a", 0.0722, 0.7915, 0.6996], ["Br", "2a", 0.4382, 0.2406, 1.0596], ["Br", "2a", 0.4442, 0.2939, 0.5871]], "relaxed_in": "r²SCAN+rVV10", "before_relaxation": {"source": "a calculated one from the Alexandria database", "space_group": "P2_1", "cell": {"a": 7.813, "b": 7.381, "c": 8.353, "beta": 95.14}, "sites": [["Ag", "2a", 0.101, 0, 0.4406], ["Ag", "2a", 0.2771, 0.5421, 0.459], ["Ag", "2a", 0.3001, 0.6708, 0.9756], ["H", "2a", 0.366, 0.2522, 0.7797], ["Br", "2a", 0.1129, 0.7258, 0.2205], ["Br", "2a", 0.1265, 0.7476, 0.6936], ["Br", "2a", 0.3644, 0.2814, 0.9654], ["Br", "2a", 0.3791, 0.2145, 0.5504]]}}, "notes_on_the_results": {"notes": ["DFT reaches this structure both by itself and after a learned potential has taken the relaxation's first steps. No distortion of lower symmetry was looked for, except any that an order of spins or orbitals brings, so the crystal may be unstable against one.", "The crystal's relaxation moved far from the starting structure.", "Through their 5 Br, Ag1 and Ag2 each share a face with 1 Ag, edges with 4 Ag, and corners with 8 Ag (Ag–Br–Ag 97 to 166°). Through its 6 Br, Ag3 shares edges with 4 Ag, and corners with 10 Ag (Ag–Br–Ag 97 to 166°).", "No moments survive from a start with parallel spins.", "The band gap is indirect, from the zone-boundary point k = (0.5, 0, 0) to Γ. The least direct gap lies at Γ. Here k is in the reciprocal axes of the conventional cell."], "on_the_method": {"known_error": "On compounds with a large volume per atom in our tests, it missed measured formation enthalpies by 0.06 eV per atom and volumes by 1.7% on average. Its competing phases and elements may have used any of our builds. Put on one zero, their energies agreed within 0.13 meV per atom in nine of ten, but about one magnetic run in fifty ended in another state."}}, "run_times": {"relaxation_and_ground_state": ["The learned potential PET-MAD, first guess at the structure, which DFT may not use (16 atoms): 24 s on 4 vCPUs (Intel Xeon).", "r²SCAN+rVV10 single point, 3 runs (16 atoms): from 7 s (120 k-points) to 29 s (3×3×3 k-mesh, spin-polarised) on 16 vCPUs, summing to 53 s.", "r²SCAN+rVV10 relaxation, 4 runs (16 atoms): from 4 s (3×3×3 k-mesh, 2 steps) to 14 s (18 k-points, 12 steps) on 16 vCPUs, summing to 41 s.", "r²SCAN+rVV10 single point with band energies, 2 runs (16 atoms, 36 k-points): 9 s (bands at 10 k-points) and 15 s (bands at 47 k-points) on 16 vCPUs (Intel Xeon).", "Together these used 33 vCPU-minutes."]}}